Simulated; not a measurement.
{"formula": "PdSiSe", "space_group": "Pca2_1", "property": "elastic stiffness", "method": {"name": "r²SCAN, from the stresses under strains of about 1% with the atoms relaxed, at 0 K", "program": "dft", "known_error": "In our tests of r²SCAN on semiconductors and insulators without moments, the bulk modulus was typically 6% from the measured one (167 crystals), and the shear modulus 4%, mostly too high (57). The strained cells have tetrahedra with Blöchl's correction."}, "notes": ["The constants are the independent ones, in Voigt's notation, with x along a and y in the plane of a and b.", "The first three moduli are a polycrystal's, as Hill's means of Reuss's and Voigt's bounds, and they give the sound speeds and the Debye temperature. The hydrostatic bulk modulus is a single crystal's, in the limit of zero pressure. The minimum conductivity is Cahill's estimate of what vibrations alone would carry in the same solid fully disordered, at high temperature, and isn't the crystal's.", "An elastically stable crystal can still have unstable vibrations."], "caution": "The crystal's structure or ground state is in some doubt; see the notes after the results.", "structure": {"cell": {"a": 5.959, "b": 6.101, "c": 5.897}, "sites": [["Pd", "4a", 0.0182, 0.2305, 0], ["Si", "4a", 0.109, 0.1248, 0.3851], ["Se", "4a", 0.1157, 0.6405, 0.1052]], "relaxed_in": "r²SCAN", "starting_structure": "a calculated one from the Alexandria database"}, "values": {"bulk_modulus_GPa": 115, "shear_modulus_GPa": 61.0, "young_modulus_GPa": 156, "poisson_ratio": 0.27, "elastically_stable": true, "elastic_constants_GPa": {"C11": 231, "C12": 66.5, "C13": 61.5, "C22": 205, "C23": 51.5, "C33": 243, "C44": 46.0, "C55": 54.1, "C66": 49.1}, "density_g_per_cm3": 6.61, "hydrostatic_bulk_modulus_GPa": 115, "bulk_modulus_bounds_GPa": [115, 115], "shear_modulus_bounds_GPa": [58.9, 63.2], "universal_anisotropy_index": 0.37, "bulk_over_shear_modulus": 1.89, "young_moduli_along_x_y_z_GPa": [201, 181, 220], "linear_compressibilities_along_x_y_z_per_TPa": [2.64, 3.33, 2.74], "longitudinal_sound_speed_km_per_s": 5.45, "transverse_sound_speed_km_per_s": 3.04, "mean_sound_speed_km_per_s": 3.38, "debye_temperature_K": 385, "minimum_lattice_thermal_conductivity_W_per_m_K": 0.94}, "ground_state": {"method": "r²SCAN", "program": "dft", "energy_above_hull_meV_per_atom": 137, "magnetic_order": "none"}, "notes_on_the_results": {"notes": ["The remaining notes are on the crystal's structure and ground state.", "In r²SCAN, a gap as narrow as this crystal's is often half the real one, or less."]}, "run_times": {"this_property": ["r²SCAN relaxation in a fixed cell for the elastic constants, 6 runs (12 atoms, 1,584 k-points): from 65 s to 78 s (both of those: 4 steps) on 16 vCPUs (AMD EPYC), summing to 7.1 min."]}}